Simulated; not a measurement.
{"formula": "NaGa(NH2)4", "space_group": "P2_1/c", "property": "surface energy and band edges", "of": {"face": "(0 0 1)", "termination": "H, with 2 H at 0.48 Å beneath it as cut"}, "method": {"name": "r²SCAN+rVV10 on a slab", "program": "dft"}, "notes": ["The cut isn't flat, but goes round some atoms.", "The cut breaks no bond between nearest neighbours.", "The slab is bare and stoichiometric. A learned potential (PET-OMat) chose its cut and starting positions, from which r²SCAN+rVV10 relaxed it.", "The remaining notes are on the crystal's structure and ground state.", "The gap in r²SCAN+rVV10 is typically 20 to 30% too narrow, by our tests."], "caution": "Some of these results are doubtful; see the notes after them.", "values": {"surface_energy_J_per_m2": null, "ionisation_energy_eV": null, "electron_affinity_eV": null}, "structure": {"cell": {"a": 7.211, "b": 5.69, "c": 13.078, "beta": 94.91}, "sites": [["Na", "4e", 0.1888, 0.3241, 0.1725], ["Ga", "4e", 0.2776, 0.6597, 0.3568], ["N", "4e", 0.0834, 0.7581, 0.4402], ["N", "4e", 0.2294, 0.7456, 0.2154], ["N", "4e", 0.2508, 0.177, 0.8555], ["N", "4e", 0.5266, 0.7521, 0.403], ["H", "4e", 0.1117, 0.5757, 0.9657], ["H", "4e", 0.0967, 0.6602, 0.5056], ["H", "4e", 0.191, 0.2366, 0.918], ["H", "4e", 0.0984, 0.6931, 0.6962], ["H", "4e", 0.3181, 0.8692, 0.1918], ["H", "4e", 0.3718, 0.2681, 0.8535], ["H", "4e", 0.53, 0.5729, 0.92], ["H", "4e", 0.4361, 0.1734, 0.0283]], "relaxed_in": "r²SCAN+rVV10", "starting_structure": "a calculated one from the Materials Project", "slab": {"atoms": 56, "thickness_A": 13.0, "surface_cell": {"a": 5.69, "b": 7.21, "gamma": 90.0}}}, "ground_state": {"method": "r²SCAN+rVV10", "program": "dft", "energy_above_hull_meV_per_atom": 1, "magnetic_order": "none"}, "notes_on_the_results": {"notes": ["More than 3.5 Å below the face, neighbouring atoms move 0.7 Å against each other as the slab relaxes, so it may no longer be a piece of this crystal. So its figures are unreliable, and none is given as a value.", "The remaining notes are on the crystal's structure and ground state.", "The crystal's relaxation moved far from the starting structure."], "on_the_method": {"known_error": "None applies, since it gives no value."}}, "run_times": {"this_property": ["The learned potential PET-OMat, first guess at the structure, which DFT may not use (56 atoms): 20 s on 4 vCPUs (AMD EPYC).", "The learned potential PET-OMat, screening and relaxations of candidate slabs, 5 runs: from 12 s (at most 128 atoms) to 18 min (at most 200 atoms, 6 faces) on 16 vCPUs, summing to 48 min.", "r²SCAN+rVV10 relaxation in a fixed cell, 5 runs (cell with vacuum): from 35 s (56 atoms, 9 k-points, 17 steps) to 2.3 min (112 atoms, 6 k-points, 27 steps) on 16 vCPUs (AMD EPYC), summing to 7.8 min.", "r²SCAN+rVV10 single point, 9 runs: from 10 s (56 atoms, 36 k-points) to 37 s (168 atoms, 6 k-points, cell with vacuum) on 16 vCPUs (AMD EPYC), summing to 2.9 min.", "r²SCAN+rVV10 single point with band energies, 3 runs: from 7 s (56 atoms, 18 k-points, bands at 1 k-point) to 69 s (168 atoms, 6 k-points, bands at 17 k-points, cell with vacuum) on 16 vCPUs (AMD EPYC), summing to 85 s.", "HSE06 single point with band energies (56 atoms, 12 k-points, bands at 1 k-point): 19 s on 16 vCPUs (AMD EPYC).", "HSE06 single point (112 atoms, 2 k-points, cell with vacuum): 44 s on 16 vCPUs (AMD EPYC).", "Together these used 16 vCPU-hours.", "These runs were for 4 cuts of its faces together."]}}